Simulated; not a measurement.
{"formula": "NbO2", "space_group": "I4_1/a", "property": "sound speeds, the Debye temperature, and rough estimates of the thermal conductivity", "method": {"name": "Christoffel's equation for sound, starting from the crystal as relaxed in optB86b-vdW", "program": "VASP 6.6.1", "in_general": "The elastic constants, from strained cells in the ground state's own method, give the speeds and the Debye temperature. Cahill's model gives the conductivity of a glass, and Slack's formula a rough one for the crystal, with no scattering calculated and the anharmonicity guessed from Poisson's ratio. In our test on 51 measured crystals, with r²SCAN's elastic constants, Slack's was typically off by a factor of 2.6, either way. The ground state's own program gives the stresses. Our own scripts fit the elastic constants to them, and apply the published formulas."}, "structure": {"origin_choice": 2, "cell": {"a": 13.707, "c": 6.023}, "sites": [["Nb", "16f", 0.1133, 0.1234, 0.4741], ["Nb", "16f", 0.125, 0.3834, 0.2212], ["O", "16f", 0.0131, 0.3735, -0.0147], ["O", "16f", 0.0272, 0.3763, 0.5056], ["O", "16f", 0.1248, 0.0237, 0.7484], ["O", "16f", 0.1254, 0.0126, 0.2569]], "relaxed_in": "optB86b-vdW", "starting_structure": "a measured one from the Crystallography Open Database"}, "values": {"longitudinal_sound_speed_of_a_polycrystal_in_km/s": null, "shear_sound_speed_of_a_polycrystal_in_km/s": null, "Debye_mean_of_the_sound_speeds_in_km/s": null, "highest_sound_speed_in_any_direction_in_km/s": null, "lowest_sound_speed_in_any_direction_in_km/s": null, "acoustic_impedance_of_a_polycrystal_in_MRayl": null, "Debye_temperature_from_the_elastic_constants_in_K": null, "least_lattice_thermal_conductivity_at_300_K_by_Cahill's_model_in_W/(m_K)": null, "lattice_thermal_conductivity_at_300_K_by_Slack's_formula_in_W/(m_K)": null}, "notes_on_the_results": {"notes": ["Sound, from the elastic constants by VASP's optB86b-vdW: not settled, since a strained cell's calculation failed."]}, "run_times": {"this_calculation": ["The learned potential PET-OMat, finite-difference Hessian to precondition DFT's relaxation, 2 runs (48 atoms): 28 s each on 4 vCPUs (AMD EPYC).", "VASP, optB86b-vdW relaxation in a fixed cell for the elastic constants (48 atoms, 8×8×8 k-mesh, 6 steps): 8.9 h on 32 vCPUs (AMD EPYC).", "VASP, optB86b-vdW relaxation in a fixed cell for the elastic constants, unfinished (48 atoms, 8×8×8 k-mesh): 10 h on 32 vCPUs (AMD EPYC).", "Together these used 605 vCPU-hours."]}}